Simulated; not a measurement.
{"formula": "Ni2HfGa", "space_group": "Fm-3m", "property": "relaxed structure and ground state", "method": {"name": "r²SCAN", "program": "ABINIT 10.8.3", "in_general": "The crystal is relaxed with density functional theory in ABINIT, a plane-wave PAW code, using r²SCAN, a meta-GGA functional, with spin. DFT starts from a learned potential's guess (PET-MAD or PET-OMat) where that lies near the starting structure, and from the starting structure too where the guess goes far. A few collinear magnetic orders are tried wherever a moment survives, and the relaxation keeps the starting symmetry unless such an order lowers it. All this is at 0 K, for perfectly ordered crystals, without zero-point energy, spin–orbit coupling, a Hubbard U or long-range dispersion forces. ABINIT's PAW files are the JTH set, which was made with PBE."}, "values": {"volume_Å3_per_atom": 13.67, "density_g_per_cm3": 11.1, "formation_energy_eV_per_atom": -0.567, "band_gap_eV": 0.0, "magnetic_order": "none"}, "structure": {"cell": {"a": 6.025}, "sites": [["Ni", "8c", 0.25, 0.25, 0.25], ["Hf", "4a", 0, 0, 0], ["Ga", "4b", 0.5, 0.5, 0.5]], "relaxed_in": "r²SCAN", "starting_structure": "a measured one from the Crystallography Open Database", "before_relaxation": {"space_group": "Fm-3m", "cell": {"a": 6.045}, "sites": [["Ni", "8c", 0.25, 0.25, 0.25], ["Hf", "4a", 0, 0, 0], ["Ga", "4b", 0.5, 0.5, 0.5]]}}, "measured": ["Measured at an unlisted temperature: a = 6.045 Å (Materials Letters 1, 90, 1983; COD 1523077). The relaxed volume is 1.0% smaller."], "notes_on_the_results": {"notes": ["Relaxed Ni₂HfGa: space group Fm-3m, 4 atoms in the primitive cell, 13.67 Å³ per atom, 11.10 g/cm³", "Neighbours: Ni has 4 Hf at 2.61 Å, 4 Ga at 2.61 Å and 6 Ni at 3.01 Å. Hf has 8 Ni at 2.61 Å and 6 Ga at 3.01 Å. Ga has 8 Ni at 2.61 Å and 6 Hf at 3.01 Å.", "Formation energy: −0.567 eV per atom, from ferromagnetic fcc Ni (space group Fm-3m), hcp Hf (space group P6_3/mmc) and α-Ga (space group Cmce).", "Magnetism: no moments. No lower state came from starting with parallel or opposed spins.", "Band gap (r²SCAN): none, so it is a metal. The density of states at the Fermi level, averaged over about 0.1 eV, is 0.68 per eV per atom."]}, "run_times": {"this_calculation": ["ABINIT, r²SCAN single point, 11 runs (light settings): from 54 s (4 atoms, 432 k-points) to 15 min (8 atoms, 256 k-points, spin-polarised) on 16 vCPUs, summing to 52 min.", "The learned potential PET-OMat, finite-difference Hessian to precondition DFT's relaxation, 2 runs (4 atoms): 9 to 10 s each on 4 vCPUs (AMD EPYC).", "ABINIT, r²SCAN relaxation, 2 runs (4 atoms, 2 steps): 2.1 min (7×7×7 k-mesh) and 6.2 min (2,000 k-points) on 16 vCPUs (AMD EPYC).", "ABINIT, r²SCAN single point with band energies (4 atoms, 9×9×9 k-mesh, bands at 83 k-points): 2.8 min on 16 vCPUs (AMD EPYC).", "Together these used 17 vCPU-hours."]}}